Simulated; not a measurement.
{"formula": "La3Sc5O12", "space_group": "Ia-3d", "property": "lattice thermal conductivity", "of": {"temperature_K": 300}, "method": {"name": "the phonons' Boltzmann equation with three-phonon, four-phonon and isotope scattering, and wave-like tunnelling between branches, on forces from r²SCAN", "program": "The DFT code, phono3py 4.13 and FourPhonon 1.3, with our own scripts for the force constants", "known_error": "In our test of r²SCAN near 300 K on 44 crystals that are bonded in three dimensions, it lay typically 13% above single crystals' measured values and 50% above polycrystals', and one in ten was off by a factor of 2."}, "notes": ["The crystal is taken as perfectly ordered, and any mixing of its elements on one kind of site, as in a solid solution, would usually lower the conductivity, and greatly if their masses differ widely.", "The conductivity is a mean over directions, for the perfect lattice as it is at 0 K, whether or not that survives to this temperature.", "The force constants were fitted to the forces in 18 randomly displaced supercells, with Born charges found by perturbation theory with r²SCAN.", "The strongest bonds set the cubic forces' share, which says little of a loosely held atom.", "The carriers' medians are weighted by the heat that each mode carries, and that of the free path needn't be the product of the other two. These medians follow whichever modes still carry the heat, so more scattering can raise them.", "Branches are counted from the lowest at each wavevector.", "The phonons' mesh has 125 wavevectors, and a listed mode's share of the heat is that of all its equivalent wavevectors together. The modes nearest Γ also stand for the longer waves that the mesh misses, so their shares, and those of the lowest frequencies, depend on the mesh.", "Tunnelling between branches is in the conductivity, and is left out of the shares of the heat and of the medians.", "An element's sites are numbered in the order in which the structure lists them.", "Wavevectors q are in the reciprocal axes of the conventional cell.", "The remaining notes are on the crystal's structure and ground state.", "The gap in r²SCAN is typically 20 to 30% too narrow, by our tests."], "structure": {"cell": {"a": 13.16}, "sites": [["La", "24c", 0.125, 0, 0.25], ["Sc", "16a", 0, 0, 0], ["Sc", "24d", 0.375, 0, 0.25], ["O", "96h", 0.0269, 0.0541, 0.6503]], "relaxed_in": "r²SCAN", "starting_structure": "a calculated one from the Alexandria database"}, "values": {"conductivity_W_per_m_K": 3.8, "isotopically_pure_conductivity_W_per_m_K": 3.8, "conductivity_in_100_nm_grains_W_per_m_K": 2.4, "frequency_below_which_heat_is_carried_in_100_nm_grains_cm-1": {"50%": 50, "90%": 207}, "percent_of_heat_by_the_lowest_three_branches_in_100_nm_grains": 68, "lattice_thermal_diffusivity_mm2_per_s": 1.6, "isochoric_heat_capacity_MJ_per_m3_K": 2.32, "heat_carriers": {"median_free_path_nm": 79, "median_speed_km_per_s": 3.3, "median_lifetime_ps": 20, "percent_of_heat_capacity_that_carries_half_the_heat": 0.2}, "frequency_below_which_heat_is_carried_cm-1": {"50%": 45, "90%": 118}, "percent_of_heat_by_frequency_cm-1": {"0 to 25": 20, "25 to 50": 48, "50 to 75": 15, "75 to 100": 5, "100 to 125": 2, "125 to 150": 3, "150 to 175": 1, "175 to 200": 0, "200 to 225": 1, "over 225": 5}, "percent_of_heat_by_branch": {"1": 37, "2": 25, "3": 21, "4": 1, "5": 3, "6": 0, "7 to 240": 13}, "modes_that_carry_the_most_heat": [{"branch": 1, "at": "q = (1/5, 1/5, 0)", "equivalent_wavevectors": 12, "frequency_cm-1": 24, "speed_km_per_s": 3.3, "lifetime_ps": 84, "percent_of_heat": 20.2}, {"branch": 3, "at": "q = (1/5, 1/5, 0)", "equivalent_wavevectors": 12, "frequency_cm-1": 47, "speed_km_per_s": 6.3, "lifetime_ps": 20, "percent_of_heat": 17.2}, {"branch": 2, "at": "q = (1/5, 1/5, 0)", "equivalent_wavevectors": 12, "frequency_cm-1": 27, "speed_km_per_s": 3.7, "lifetime_ps": 35, "percent_of_heat": 10.3}, {"branch": 1, "at": "q = (2/5, 1/5, 1/5)", "equivalent_wavevectors": 24, "frequency_cm-1": 43, "speed_km_per_s": 3.3, "lifetime_ps": 17, "percent_of_heat": 5.9}, {"branch": 2, "at": "q = (2/5, 1/5, 1/5)", "equivalent_wavevectors": 24, "frequency_cm-1": 44, "speed_km_per_s": 3.4, "lifetime_ps": 13, "percent_of_heat": 4.8}, {"branch": 1, "at": "q = (2/5, 0, 0)", "equivalent_wavevectors": 6, "frequency_cm-1": 34, "speed_km_per_s": 3.2, "lifetime_ps": 42, "percent_of_heat": 3.8}, {"branch": 2, "at": "q = (2/5, 0, 0)", "equivalent_wavevectors": 6, "frequency_cm-1": 34, "speed_km_per_s": 3.2, "lifetime_ps": 42, "percent_of_heat": 3.8}, {"branch": 1, "at": "q = (3/5, 1/5, 0)", "equivalent_wavevectors": 24, "frequency_cm-1": 52, "speed_km_per_s": 2.9, "lifetime_ps": 15, "percent_of_heat": 3.5}], "heat_capacity_weighted_anharmonic_linewidth_percent_of_frequency": 2.4, "cubic_forces_at_classical_thermal_displacements_percent_of_harmonic": 15, "four_phonon_percent_of_heat_carrying_phonons_scattering": 4, "tunnelling_percent_of_conductivity": 23}, "ground_state": {"method": "r²SCAN", "program": "dft", "energy_above_hull_meV_per_atom": 81, "magnetic_order": "none"}, "notes_on_the_results": {"notes": ["The conductivity would be 3% higher without four-phonon scattering, and unchanged in the relaxation-time approximation.", "Our own correction for the longest sound waves, which phono3py's mesh samples poorly, gives 18% of the conductivity.", "The grains' walls are taken to scatter every phonon. The conductivity in grains includes 0.87 W/(m K) of tunnelling, which was calculated again with the walls' scattering added to the modes' widths.", "Tunnelling isn't calculated again for the mean values without four-phonon scattering and with one isotope of each element, but is held at 0.87 W/(m K).", "By the fitted force constants, the lowest optical mode at Γ is 79 cm⁻¹, with 82% of its kinetic energy on La; and the lowest mode of the waves that double the cell, at N, is 57 cm⁻¹, moving the atoms mostly across the wavevector, with 61% of its kinetic energy on La, 22% on Sc (12% on Sc2) and 17% on O. A mode can be low because its atoms are heavy, so these shares needn't show which atom is held most loosely.", "A separate calculation of its harmonic spectrum, by frozen waves, found no imaginary mode at its own wavevectors."]}, "run_times": {"this_property": ["Drawing of randomly displaced supercells: 5 s on 4 vCPUs (AMD EPYC).", "r²SCAN single point, 22 runs: from 50 s (240 atoms, 2 k-points) to 3.6 min (400 atoms, 2 k-points) on 16 vCPUs (AMD EPYC), summing to 38 min.", "r²SCAN DFPT permittivity and Born charges with their ground state (80 atoms, 2×2×2 k-mesh, further k-points of its own for the field's response): 44 s on 16 vCPUs (AMD EPYC).", "phono3py and FourPhonon, phonon Boltzmann transport with three-phonon scattering and randomly sampled four-phonon processes, after a fit of force constants to given forces (80 atoms, 125 three-phonon q-points): 11 min on 32 vCPUs (AMD EPYC).", "Together these used 16 vCPU-hours."]}}